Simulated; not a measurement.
{"formula": "Tl3NpSb2Te6", "space_group": "C2/m", "property": "magnetic ground state among collinear orders", "method": {"name": "r²SCAN+rVV10", "program": "dft", "known_error": "On compounds of Ce, Yb and the actinides in our tests, it told rightly whether a magnet has a net moment or is an antiferromagnet in 29 of 41, and gave moments to 30 of 43 that have no magnetic order."}, "notes": ["The moments are spins alone, and a site's is that within a sphere whose radius is about 0.4 of its atom's shortest bond.", "The values with spin–orbit coupling rest on a further run, with no atom moved and the spins started along c. All the others leave it out. A small change in an actinide's spin doesn't show that the coupling matters little.", "A partly filled 5f shell has several states in r²SCAN, and a calculation can end in one that is up to 0.1 eV per atom above the lowest, with another gap and another ranking of the magnetic orders.", "The moments on neptunium are the spins alone, without the orbital moment, which opposes the spin and is usually as large or larger. The real moments on neptunium, and their order, may be quite different, or they may vanish.", "The ground state's band edges weren't searched for again with spin–orbit coupling, so its gap with that may be too wide. The ground state's two gaps alone don't show whether spin–orbit coupling has inverted the bands.", "With moments on an open 5f shell, the gap in r²SCAN+rVV10 was typically one to two thirds of HSE06's in our tests, both without spin–orbit coupling, which may narrow them.", "With spin–orbit coupling a gap in r²SCAN+rVV10 is usually too narrow, unless the bands are inverted, so it needn't be nearer the real one than the gap without."], "caution": "Some of these results are doubtful; see the notes after them.", "values": {"magnetic_order": "antiferromagnetic", "kind_of_order_is_decided_in_this_method": false, "net_moment_μB_per_formula_unit": 0.0, "site_moments_μB": {"Np": [3.83, -3.83]}, "with_spin_orbit": {"sizes_of_spin_moments_μB": {"Np": 3.68}}, "without_it_on_the_same_k_points": {"sizes_of_spin_moments_μB": {"Np": 3.83}}, "list_of_orders_from_another_structure_or_filling": [{"order": "the ground state's order (spins opposed in half of the Np–Np pairs at 7.72 Å and none at 8.36 Å)", "energy_meV_per_magnetic_atom": -223}, {"order": "spins opposed in half of the Np–Np pairs at 7.72 Å and all at 8.36 Å", "energy_meV_per_magnetic_atom": -223}, {"order": "spins opposed in none of the Np–Np pairs at 7.72 Å and all at 8.36 Å", "energy_meV_per_magnetic_atom": -1.6}, {"order": "spins opposed in all of the Np–Np pairs at 7.72 Å and all at 8.36 Å", "energy_meV_per_magnetic_atom": -0.9}, {"order": "parallel spins", "energy_meV_per_magnetic_atom": 0}]}, "structure": {"cell": {"a": 7.739, "b": 13.382, "c": 8.352, "beta": 107.95}, "sites": [["Tl", "2a", 0, 0, 0], ["Tl", "4g", 0, 0.3372, 0], ["Np", "2d", 0, 0.5, 0.5], ["Sb", "4h", 0, 0.1663, 0.5], ["Te", "4i", 0.2318, 0, 0.7163], ["Te", "8j", 0.2439, 0.3302, 0.7209]], "relaxed_in": "r²SCAN+rVV10", "starting_structure": "a calculated one from the Alexandria database"}, "ground_state": {"method": "r²SCAN+rVV10", "program": "dft", "energy_above_hull_meV_per_atom": 10}, "notes_on_the_results": {"notes": ["By their coarse meshes of k-points, the list's energies can be several meV off.", "The runs in the list of orders had another structure, spin state or filling of the orbitals than the ground state, so their energies don't measure the coupling of its spins.", "Spins are opposed in 2/3 of the Np–Np pairs at 7.73 Å and in none at 8.35 Å. The spins form alternating (110) layers, 6.5 Å apart. With its spins parallel, the net moment is 4.00 μB per formula unit, which counts the spin outside the spheres too.", "This is the lowest state found from six collinear starts. The list's distances and energies, per Np, are from rougher runs with fewer k-points, on the structure relaxed from parallel spins. With the two compared states relaxed and with the full k-points, this state lies 220 meV per Np below parallel spins. The list leaves out further states, from +0.6 up.", "Its orders lie further apart than couplings of spins could put them, mostly by their fillings of the 5f orbitals, so the order is in doubt."]}}